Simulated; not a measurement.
{"material": "amorphous Ga₂₃Sb₇Te₇₀", "nominal_atomic_percent": {"Ga": 23.0, "Sb": 7.0, "Te": 70.0}, "how_its_cells_were_made": "A learned potential (a NEP) cooled 6 melts of about 100 atoms (starting temperature 1200 K) at 0.7 K/ps, under 0.3 GPa, and another, PET-MAD, annealed them. VASP, in r²SCAN+rVV10 without spin, then relaxed each glass's atoms and volume at 0 K. The melts were cooled under a load, which was chosen to bring six trial glasses near their measured densities. So fast a quench leaves more disorder than a real glass has, and the composition may really crystallise or unmix.", "cell": "Number 3 of 6. One cell's values scatter about the glass's.", "atoms_in_the_cell": {"Ga": 23, "Sb": 7, "Te": 70}, "structure": {"method": "A learned potential's quench, last relaxed in r²SCAN+rVV10 by our DFT code.", "cubic_cell_side_angstrom": 15.075, "positions_angstrom": {"Ga": [[0.03, 1.68, 2.77], [3.09, 6.78, 2.23], [10.5, 7.27, 8.88], [2.73, 6.96, 6.08], [12.02, 5.65, 1.91], [9.47, 8.32, 2.59], [14.34, 12.75, 10.34], [1.3, 3.98, 12.13], [4.21, 13.45, 6.56], [10.65, 11.73, 1.45], [10.09, 0.08, 14.65], [8.75, 3.32, 8.48], [11.47, 6.13, 5.14], [12.48, 14.22, 2.93], [3.95, 8.93, 8.94], [2.06, 10.07, 0.68], [8.08, 5.6, 0.35], [10.88, 10.86, 9.6], [0.61, 14.24, 5.03], [1.65, 15.06, 11.5], [3.52, 3.05, 3.73], [4.03, 5.13, 9.42], [14.83, 7.15, 14.59]], "Sb": [[6.4, 11.25, 10.08], [8.92, 4.03, 12.26], [11.46, 8.45, 13.52], [3.17, 10.21, 4.76], [4.77, 4.54, 13.09], [11.39, 0.37, 11.15], [8.74, 9.87, 6.62]], "Te": [[8.09, 10.13, 3.93], [12.43, 1.8, 8.98], [11.46, 10.72, 6.95], [2.84, 0.01, 13.8], [7.56, 1.6, 5.42], [8.61, 13.18, 2.56], [1.62, 8.2, 8.08], [10.2, 0.44, 2.26], [7.87, 6.32, 2.79], [13.83, 4.37, 11.85], [12.01, 7.96, 3.3], [4.45, 0.86, 2.65], [10.71, 5.83, 14.62], [2.77, 6.14, 11.48], [14.03, 7.1, 12.08], [1.54, 14.55, 2.59], [2.46, 3.25, 14.33], [9.41, 13.04, 9.77], [8.63, 12.18, 12.42], [5.26, 7.36, 5.58], [2.41, 4.58, 7.37], [9.38, 9.72, 0.33], [1.81, 2.25, 10.16], [0.63, 11.04, 13.79], [13.68, 13.79, 7.97], [5.42, 13.9, 10.39], [4.32, 12.65, 4.07], [11.17, 2.14, 13.42], [10.73, 13.58, 6.75], [3.19, 12.29, 13.15], [15.06, 12.0, 6.24], [5.73, 6.91, 8.45], [14.05, 14.76, 12.06], [4.68, 4.79, 2.25], [11.69, 13.04, 14.39], [2.26, 0.2, 6.87], [13.04, 10.6, 11.0], [7.31, 3.19, 14.63], [6.98, 2.05, 2.73], [13.9, 2.1, 0.52], [1.87, 12.81, 10.17], [7.02, 4.16, 6.59], [6.49, 7.2, 14.08], [4.75, 8.73, 2.92], [4.26, 2.61, 6.46], [7.03, 6.24, 11.57], [10.51, 4.83, 9.73], [0.83, 9.91, 3.1], [13.97, 14.17, 0.73], [4.34, 11.29, 0.51], [2.36, 7.57, 14.9], [1.03, 3.64, 4.24], [6.21, 14.69, 7.85], [7.74, 14.45, 13.72], [14.42, 5.09, 1.08], [13.5, 9.32, 0.26], [7.87, 2.0, 10.58], [13.34, 5.64, 6.86], [11.14, 3.99, 3.68], [4.65, 2.67, 10.45], [4.49, 9.58, 11.39], [8.17, 13.48, 5.44], [9.3, 7.07, 6.48], [12.33, 11.68, 3.4], [9.27, 8.97, 10.4], [13.01, 7.87, 8.44], [13.52, 0.74, 4.74], [1.06, 6.79, 3.92], [5.03, 10.94, 7.51], [10.38, 1.75, 7.04]]}}, "density": {"method": "The volume that VASP's r²SCAN+rVV10 gave after the learned potential's quench.", "known_error": "It was about 4% under the measured density in 32 chalcogenide glasses and films.", "g_per_cm3": 5.52}, "thermal_conductivity": {"method": "Calculated by the harmonic theory of Allen and Feldman, in r²SCAN+rVV10 without spin, by our plane-wave PAW DFT code. That relaxed the cell's atoms again at its volume, to 0.003 eV/Å, and found its force constants by perturbation theory, at 420 eV and Γ. They were interpolated to 4×4×4 wavevectors, with the long-ranged forces of the Born charges. A mode's diffusivity sums its couplings to the others by the heat flux, and we gave that sum's delta function a Gaussian's standard deviation of 0.3 meV, which is four spacings of the lower half of the modes. The modes have Bose–Einstein statistics, and the structure is frozen at every temperature. Anharmonicity, the long free paths of sound waves, any electrons' heat and a film's interfaces are left out.", "known_error": "It usually reads low, and it failed its check on changes. For about 35 chalcogenide glasses and films at room temperature, it gave a median of about 0.75 of the measured value, and 0.6 to 1.15 for eight in ten. Most bulk selenides read about 0.7, as did Ge₂Sb₂Te₅, the best-measured film, while one laboratory's films and two Te-rich glasses mostly read high. It followed the changes among bulk Ge–Ga–Se glasses, but among like tellurides it did worse than assuming none. Other temperatures are unchecked, and many such glasses soften or crystallise below 600 K.", "at_300_k_w_per_m_k": 0.14, "along_x_y_and_z_at_300_k_w_per_m_k": [0.13, 0.147, 0.141], "by_temperature_w_per_m_k": {"100 K": 0.131, "150 K": 0.136, "200 K": 0.138, "250 K": 0.139, "300 K": 0.14, "400 K": 0.14, "500 K": 0.14, "600 K": 0.14}}, "dielectric_response": {"method": "Perturbation theory in r²SCAN+rVV10 by our DFT code, on one shifted k-point, with the ions' part from the harmonic modes at Γ. One soft mode can dominate that part in a cell.", "known_error": "These weren't checked against measurements, and defect levels in a quenched cell's gap can inflate them. In 99 chalcogenide cells the electronic constant was a median 6% above that of a method in VASP, and the static one 9%. In this cell, the program warned that the k-points may be too few for this response.", "electronic_dielectric_constant": 14.6, "static_dielectric_constant": 37.1, "mean_born_charges_e": {"Ga": 2.32, "Sb": 3.5, "Te": -1.11}}, "run_times": ["r²SCAN+rVV10 relaxation, perturbation theory with a field and Allen–Feldman sums in our DFT code (100 atoms): 5,256 s on 16 vCPUs (AMD EPYC)."]}